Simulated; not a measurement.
{"formula": "Ag2PbO2", "space_group": "C2/c", "property": "phonon spectrum", "method": {"name": "harmonic phonons by finite displacements in r²SCAN", "program": "The DFT code for the forces and phonopy 4.13 for the interpolation, with our own scripts for the force constants and sums", "known_error": "In our tests of r²SCAN on insulators without moments, the highest optical frequency at Γ, without any longitudinal shift, was typically 1.3% from the measured one (91 crystals) and the entropy at 298 K 1.2% (62), with nine in ten within about 6 and 4%, but one soft polar mode was 30% too low."}, "notes": ["The force constants are from frozen waves at 6 distinct wavevectors, on a superlattice that is at least 12 Å across.", "The LO–TO splitting is from Born charges and ε∞ found by perturbation theory with r²SCAN.", "The optical frequencies at Γ are without the shift of the longitudinal modes.", "The sums over the modes are given whether or not the crystal survives to each temperature, and leave out anharmonicity and thermal expansion.", "An instability between the calculated wavevectors could be missed, as could a weak one to a uniform strain.", "The Debye temperature is that of a Debye spectrum with the same mean frequency, and can lie far from the usual one, which rests on the sound waves.", "The dispersion's lines are in the reciprocal axes of the conventional cell, and run from Γ up to the wave that doubles the primitive cell. A point with * is interpolated, which is least sure for the lowest branches, and can make a real mode imaginary. At ζ = 0 the longitudinal modes have their shift for that direction.", "Wavevectors q are in the reciprocal axes of the conventional cell. After ≡ comes the shortest equivalent one.", "The vibrations are calculated without spin–orbit coupling, which can shift them with such heavy atoms.", "The remaining notes are on the crystal's structure and ground state.", "r²SCAN puts Cu's and Ag's filled d levels too high, so such a compound's gap is typically 0.8 to 1.5 eV too narrow, and can close."], "caution": "The crystal's structure or ground state is in some doubt; see the notes after the results.", "values": {"has_imaginary_modes": false, "highest_frequency_cm-1": 539, "optical_frequencies_at_gamma_cm-1": [39, 55, 62, 64, 70, 71, 81, 84, 86, 95, 103, 115, 118, 155, 158, 279, 294, 305, 384, 385, 392, 436, 450, 469, 478, 479, 481], "highest_longitudinal_frequency_at_gamma_cm-1": 534, "frequencies_at_zone_boundary_cm-1": {"q = (1/2, 1/2, 1/2)": [29, 41, 42, 48, 57, 63, 68, 72, 73, 75, 79, 81, 87, 96, 116, 123, 144, 159, 282, 308, 350, 384, 385, 416, 419, 463, 465, 476, 482, 504], "q = (1/2, 1/2, 0)": [29, 33, 34, 53, 59, 66, 66, 70, 74, 78, 83, 89, 90, 97, 103, 131, 132, 170, 258, 312, 338, 360, 385, 418, 421, 454, 459, 475, 490, 532], "q = (1, 0, 0) ≡ (0, 1, 0)": [30, 33, 46, 63, 64, 66, 67, 67, 70, 71, 74, 79, 91, 94, 115, 133, 139, 147, 262, 300, 333, 385, 391, 407, 440, 459, 470, 476, 485, 517], "q = (1, 0, 1/2)": [39, 39, 52, 52, 56, 56, 70, 70, 78, 78, 82, 82, 96, 96, 103, 103, 167, 167, 298, 298, 352, 352, 395, 395, 414, 414, 461, 461, 520, 520], "q = (0, 0, 1/2)": [43, 43, 55, 55, 63, 63, 70, 70, 72, 72, 77, 77, 84, 84, 125, 125, 149, 149, 288, 288, 358, 358, 410, 410, 441, 441, 466, 466, 506, 506]}, "dispersion_cm-1": {"(ζ, 0, 0)": {"ζ = 0": [0, 0, 0, 39, 55, 62, 65, 71, 71, 81, 84, 86, 95, 103, 115, 118, 155, 168, 279, 294, 305, 384, 385, 392, 436, 450, 478, 479, 482, 534], "ζ = 1/2*": [27, 29, 48, 55, 57, 60, 65, 70, 70, 75, 78, 86, 96, 99, 111, 112, 156, 160, 256, 315, 335, 361, 386, 419, 432, 449, 457, 464, 493, 537], "ζ = 1": [30, 33, 46, 63, 64, 66, 67, 67, 70, 71, 74, 79, 91, 94, 115, 133, 139, 147, 262, 300, 333, 385, 391, 407, 440, 459, 470, 476, 485, 517]}, "(0, ζ, 0)": {"ζ = 0": [0, 0, 0, 39, 55, 62, 65, 70, 71, 81, 84, 86, 95, 103, 115, 118, 156, 158, 279, 294, 305, 384, 392, 398, 436, 450, 469, 478, 482, 527], "ζ = 1/2*": [19, 23, 41, 49, 57, 60, 64, 69, 69, 78, 79, 90, 93, 101, 112, 119, 151, 152, 275, 293, 317, 387, 392, 410, 418, 461, 475, 476, 493, 513], "ζ = 1": [30, 33, 46, 63, 64, 66, 67, 67, 70, 71, 74, 79, 91, 94, 115, 133, 139, 147, 262, 300, 333, 385, 391, 407, 440, 459, 470, 476, 485, 517]}, "(0, 0, ζ)": {"ζ = 0": [0, 0, 0, 40, 55, 62, 65, 71, 71, 81, 84, 88, 95, 103, 115, 118, 155, 158, 279, 305, 327, 384, 385, 392, 436, 452, 478, 479, 482, 515], "ζ = 1/4*": [22, 34, 44, 50, 56, 58, 66, 71, 72, 80, 80, 85, 91, 95, 109, 128, 149, 156, 282, 302, 330, 378, 397, 404, 439, 457, 470, 474, 482, 515], "ζ = 1/2": [43, 43, 55, 55, 63, 63, 70, 70, 72, 72, 77, 77, 84, 84, 125, 125, 149, 149, 288, 288, 358, 358, 410, 410, 441, 441, 466, 466, 506, 506]}}, "density_of_states": {"bin_width_cm-1": 40, "percent_of_modes": [6, 29, 16, 7, 2, 0, 1, 6, 3, 7, 7, 10, 5, 1]}, "mean_frequency_cm-1": 212, "mean_frequency_by_element_cm-1": {"Ag": 103, "Pb": 87, "O": 385}, "debye_temperature_of_the_mean_frequency_K": 408, "widest_gap_cm-1": 76, "branch_groups": [{"branches": 18, "range_cm-1": [0, 175], "kinetic_energy_percent": {"Ag": 63, "Pb": 32}}, {"branches": 12, "range_cm-1": [251, 539], "kinetic_energy_percent": {"O": 93}}], "zero_point_energy_meV_per_atom": 39.5, "vibrational_free_energy_meV_per_atom": {"50 K": 38, "100 K": 32, "200 K": 10, "298 K": -22, "600 K": -161, "1000 K": -404}, "vibrational_entropy_J_per_K_mol_atoms": {"50 K": 7.0, "100 K": 15.4, "200 K": 27.2, "298 K": 35.5, "600 K": 51.8, "1000 K": 64.2}, "isochoric_heat_capacity_J_per_K_mol_atoms": {"50 K": 9.8, "100 K": 14.4, "200 K": 19.6, "298 K": 22.0, "600 K": 24.1, "1000 K": 24.6}, "isochoric_specific_heat_at_298_K_J_per_g_K": 0.242, "mean_on_site_force_constant_N_per_m": {"Ag": 123, "Pb": 138, "O": 151}, "rms_displacement_along_one_axis_at_298_K_Å": {"Ag": 0.135, "Pb": 0.118, "O": 0.123}, "rms_displacement_along_one_axis_at_0_K_Å": {"Ag": 0.047, "Pb": 0.037, "O": 0.06}, "rms_displacement_by_axis_at_298_K_Å": {"Ag": {"a": 0.125, "b": 0.151, "c": 0.128}, "Pb": {"a": 0.116, "b": 0.116, "c": 0.119}, "O": {"a": 0.11, "b": 0.141, "c": 0.117}}}, "structure": {"cell": {"a": 9.174, "b": 8.901, "c": 6.084, "beta": 134.66}, "sites": [["Ag", "4a", 0, 0, 0], ["Ag", "4c", 0.25, 0.25, 0], ["Pb", "4e", 0, 0.3811, 0.25], ["O", "8f", 0.1915, 0.4451, 0.1209]], "relaxed_in": "r²SCAN", "starting_structure": "a measured one from the Crystallography Open Database"}, "ground_state": {"method": "r²SCAN", "program": "dft", "energy_above_hull_meV_per_atom": 0, "magnetic_order": "none"}, "notes_on_the_results": {"notes": ["The zone's boundary is listed only where a wave doubles the cell. The softest mode there has 68% of its kinetic energy on Ag and 25% on Pb. Ag moves furthest.", "The remaining notes are on the crystal's structure and ground state.", "Its cell's a ends 6% longer than in the measured structure from which it began, which is beyond the usual error."]}, "run_times": {"this_property": ["r²SCAN single point, 23 runs (10 atoms, 128 k-points): 16 to 28 s each on 4 vCPUs (AMD EPYC), summing to 10 min.", "r²SCAN single point, 60 runs (20 atoms, 64 k-points): 12 to 25 s each on 16 vCPUs (AMD EPYC), summing to 19 min.", "r²SCAN DFPT permittivity and Born charges with their ground state (10 atoms, 90 k-points, further k-points of its own for the field's response): 21 s on 16 vCPUs (AMD EPYC).", "phonopy, phonon spectrum and thermal properties from given force constants (10 atoms): 4 s on 4 vCPUs (AMD EPYC).", "phonopy, phonon density of states from given force constants (10 atoms): 3 s on 4 vCPUs (AMD EPYC).", "phonopy, phonon dispersion from given force constants (10 atoms): 2 s on 4 vCPUs (AMD EPYC).", "Together these used 5.7 vCPU-hours."]}}